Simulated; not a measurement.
{"formula": "CoMoO4Cl", "space_group": "P4/nmm", "property": "effective masses", "method": {"name": "r²SCAN+U+rVV10 without spin–orbit coupling or phonons, as the bare bands' conductivity masses, averaged over each edge's carriers at 300 K", "program": "The DFT code and BoltzTraP2 26.3.1"}, "notes": ["A carrier's mass is the harmonic mean over directions.", "The distance to the next band is the least at one k-point, among the states within 0.1 eV of the edge.", "The masses are averaged over magnetic domains.", "The moments are held in their order, which a real crystal may have lost at 300 K. Another order, even of nearly the same energy, can halve or double a heavy mass.", "Values are capped at 50 mₑ. A heavier mass is only rough, and the interpolation's noise can make it far too light.", "These masses can depend strongly on the U, and with the same U two codes differed by a quarter in one of our tests. Real carriers in such a crystal may hop as small polarons, which are left out.", "The remaining notes are on the crystal's structure and ground state.", "In our tests on oxides, the gap in r²SCAN with a U missed measured ones by 0.5 eV on average, and was about as often too wide as too narrow.", "r²SCAN+U+rVV10 can choose the wrong magnetic order, or give one to a crystal that really has none."], "caution": "Some of these results are doubtful; see the notes after them.", "structure": {"origin_choice": 2, "cell": {"a": 6.601, "c": 5.314}, "sites": [["Co", "2c", 0.25, 0.25, 0.2878], ["Mo", "2a", 0.75, 0.25, 0], ["O", "8i", 0.25, 0.5345, 0.1957], ["Cl", "2c", 0.25, 0.25, 0.6912]], "relaxed_in": "r²SCAN+U+rVV10 (U = 2.3 eV on Co and 2.7 eV on Mo)", "starting_structure": "a calculated one from the Open Quantum Materials Database"}, "values": {"electron_mass_mₑ": 6.7, "electron_masses_by_direction_mₑ": {"in the ab plane": 5.8, "along c": 9.9}, "electron_density_of_states_mass_mₑ": 9.0, "effective_density_of_conduction_states_at_300_K_per_cm3": 6.8e+20, "distance_to_the_next_conduction_band_of_its_spin_eV": 0.0, "hole_mass_mₑ": 6.3, "hole_masses_by_direction_mₑ": {"in the ab plane": 4.4, "along c": "over 50"}, "hole_density_of_states_mass_mₑ": 7.5, "effective_density_of_valence_states_at_300_K_per_cm3": 5.1e+20, "distance_to_the_next_valence_band_of_its_spin_eV": 0.01}, "ground_state": {"method": "r²SCAN+U+rVV10", "program": "dft", "energy_above_hull_meV_per_atom": 113, "magnetic_order": "antiferromagnetic", "kind_of_order_is_decided_in_this_method": false}, "notes_on_the_results": {"notes": ["Holes: 4.39 mₑ in the ab plane and 51 along c, with a harmonic mean of 6.31. Their density-of-states mass, with all bands and valleys, is 7.46 mₑ. At the edge's own wavevector, the next band of its spin lies 0.08 eV lower. Among the states within 0.1 eV of the edge, that vertical distance falls to about 0.01 eV.", "The gap of these bands, 1.63 eV, is well under HSE06's, 2.84, but HSE06 can overstate the gaps of such compounds, so either may be the nearer.", "The magnetic cell is twice as large as the crystal's primitive cell. That folds the bands, so the next band can be the same one, brought from another wavevector."], "on_the_method": {"known_error": "We have no test on magnets or on bands as narrow as its electrons' and holes', whose masses depend strongly on the functional and the U, and whose real carriers often hop as small polarons."}}, "run_times": {"this_property": ["r²SCAN+U+rVV10 single point with band energies, 5 runs (28 atoms, 5×5×5 k-mesh, spin-polarised): from 47 s (bands at 27 k-points) to 3.2 min (bands at 320 k-points) on 16 vCPUs, summing to 9.4 min.", "BoltzTraP2, band interpolation and Boltzmann transport (28 atoms, 32 bands, 245 irreducible k-points): 8 s on 4 vCPUs (AMD EPYC).", "Together these used 2.5 vCPU-hours."]}}